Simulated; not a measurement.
{"material": "WRh₃ on Si(111)", "family": "metallic compounds on silicon and germanium", "design": {"semiconductor": "Si", "face": "(111)", "contact": "WRh3"}, "name": "WRh₃ on Si(111)", "semiconductor": "Si", "semiconductor_face": "(111)", "contact": "WRh3", "contact_structure": "relaxed from COD 1523678", "contact_space_group": "P6_3/mmc", "spin": "none, so any magnetic order is left out", "terminating_element": null, "segregated_element": null, "method": "Periodic cells of alternating semiconductor and contact, each with two interfaces and its own orientation of the contact, which takes the strain. The learned potential PET-MAD chose each cell's endings and arrangement. Our DFT code then relaxed all but the semiconductor's middle in r²SCAN (PAW, 480 eV). A barrier joins r²SCAN's Fermi level to the bulk's HSE06 band edges through the electrostatic potential in that middle, with spin–orbit coupling in the valence edge. It and the interface energy are means of the cell's two interfaces. The interface energy is against the bulk semiconductor and the strained contact, whose strain energy is the learned potential's, at the chemical potentials given, which are in the middle of any range that is left free, and against the pure element for any added atoms. That with no reservoir has each cell at the potentials that favour it least, of those that the two crystals allow. A relaxation has settled once its forces are under 0.12 eV/Å and the next step promises under 0.03 eV, or once they are under 0.35 eV/Å and two steps have gained under 0.03 eV.", "check_against_measurements": {"summary": "This method failed its comparison with measurements on such contacts. Against published barriers of 12 compound contacts on Si and Ge, half of them sputtered nitrides and most with one reading, it was 0.30 eV off (root mean square). The difference between two contacts was 0.36 eV off, which is worse than the 0.26 eV of predicting none, and had the right sign in only 7 of 18 pairs that differ by 0.2 eV or more. Three of the nitrides, including the worst miss, had an amorphous layer at the interface, which the calculation lacks, but it fails without them too. SiGe and interface energies are unchecked. So these values are this method's, and aren't known to be a real contact's.", "properties": {}}, "notes": ["every interface is clean and at 0 K; the search lets the outer 3 to 4 Å of each crystal mix, which for a reactive metal can take up most or all of the contact, as that may be only 11 Å thick", "the search is short and can miss the lowest arrangement, and the barriers have no image lowering or band bending", "the k-mesh is shifted to leave out the zone's centre, so states at a band's very edge aren't sampled; a negative barrier means that the Fermi level lies in the band, and its size is rough", "VASP supplied the band edges' small steps from the k-mesh to the true extrema, and the spin–orbit shift"], "caution": "Some of these results are doubtful; see the notes after them.", "electron_barrier_eV": 0.63, "hole_barrier_eV": 0.49, "hse06_band_gap_eV": 1.12, "interface_energy_J_per_m2": -1.19, "interface_energy_with_no_reservoir_J_per_m2": -0.89, "values_are": "means over the cells", "cells_without_a_result": 0, "barrier_standard_error_eV": 0.1, "barrier_standard_error_is": "from the 0.14 eV by which such a contact's cells usually scatter", "chemical_potentials_against_the_elements_eV": {"Si": 0.0, "W": -0.56, "Rh": -0.19}, "cells": [{"contact_face": "(10-10)", "contact_strains_percent": [-0.8, -2.0], "area_angstrom2": 115.3, "formula": "Rh82Si143W20", "electron_barrier_eV": 0.59, "hole_barrier_eV": 0.53, "interface_energy_J_per_m2": -1.0, "depth_of_the_deepest_atom_whose_bonding_differs_from_the_bulks_angstrom": 4.0, "k_mesh": [4, 2, 1], "largest_force_eV_per_angstrom": 0.101, "relaxation_settled": true, "thickest_mixed_layer_angstrom": 4.2, "contact_atoms": 102, "contact_atoms_over_3.6_angstrom_from_the_semiconductors": 39, "structure_from_the_learned_potential": {"lattice_angstrom": [[-1.923, 9.993, 0.0], [-11.539, 0.0, 0.0], [4.742, 2.804, 35.598]], "species": ["W", "W", "W", "Rh", "W", "Rh", "W", "Rh", "Rh", "Rh", "Si", "Rh", "Rh", "Rh", "Rh", "Rh", "Rh", "Rh", "Rh", "Rh", "Si", "Si", "Si", "Si", "Si", "Si", "Rh", "Rh", "Rh", "Si", "Si", "Si", "Rh", "Si", "Si", "Si", "Rh", "Rh", "Rh", "Rh", "Rh", "Rh", "Si", "Si", "Si", "Si", "Si", "Rh", "Rh", "Si", "Si", "Si", "Si", "Si", "Si", "Si", "Si", "Si", "Si", "Si", "Si", "Si", "Si", "Si", "Si", "Si", "Si", "Si", "Si", "Si", "Si", "Si", "Si", "Si", "Si", "Si", "Si", "Si", "Si", "Si", "Si", "Si", "Si", "Si", "Si", "Si", "Si", "Si", "Si", "Si", "Si", "Si", "Si", "Si", "Si", "Si", "Si", "Si", "Si", "Si", "Si", "Si", "Si", "Si", "Si", "Si", "Si", "Si", "Si", "Si", "Si", "Si", "Si", "Si", "Si", "Si", "Si", "Si", "Si", "Si", "Si", "Si", "Si", "Si", "Si", "Si", "Si", "Si", "Si", "Si", "Si", "Si", "Si", "Si", "Si", "Si", "Si", "Si", "Si", "Si", "Si", "Si", "Si", "Si", "Si", "Si", "Si", "Si", "Si", "Si", "Si", "Si", "Si", "Si", "Si", "Si", "Si", "Rh", "Rh", "Si", "Si", "Rh", "Si", "Rh", "Si", "Si", "Si", "Rh", "Rh", "Si", "Rh", "Si", "Si", "Si", "Si", "Si", "Rh", "Rh", "Rh", "Rh", "Si", "Si", "Si", "Si", "Si", "Rh", "Rh", "Rh", "Rh", "Rh", "Rh", "Rh", "Rh", "Rh", "Rh", "Rh", "Rh", "Rh", "W", "Rh", "W", "W", "W", "W", "Rh", "Rh", "Rh", "Rh", "Rh", "Rh", "W", "W", "W", "W", "W", "Rh", "Rh", "Rh", "Rh", "Rh", "Rh", "Rh", "Rh", "Rh", "Rh", "Rh", "Rh", "Rh", "Rh", "Rh", "Rh", "Rh", "Rh", "Rh", "Rh", "W", "W", "W", "W", "W", "Rh", "Rh", "Rh", "Rh", "Rh"], "cartesian_positions_angstrom": [[-6.242, 7.305, -14.78], [-7.793, 3.314, -14.762], [-2.742, 1.451, -14.743], [-10.269, 4.403, -14.683], [-11.166, 9.454, -14.669], [-0.395, 0.426, -14.574], [-1.236, 5.433, -14.597], [-8.682, 8.468, -14.646], [-5.283, 2.236, -14.628], [-3.747, 6.516, -14.478], [-6.796, 9.836, -14.132], [-3.252, 3.888, -13.955], [-9.805, 1.919, -13.865], [-1.604, 8.024, -13.758], [-5.783, 4.801, -13.786], [-10.731, 6.863, -13.695], [-8.201, 5.956, -13.77], [-4.466, 8.984, -13.536], [-7.381, 0.918, -13.495], [-0.773, 2.947, -13.513], [-10.6, 4.734, -12.427], [-5.418, 6.631, -12.376], [-7.656, 4.109, -12.412], [-9.576, 8.4, -12.376], [-4.824, 3.169, -12.396], [-2.004, 1.139, -12.289], [-7.213, 8.166, -12.252], [-4.346, 0.896, -12.141], [-11.623, 9.948, -12.006], [-2.272, 4.717, -12.041], [-12.45, 6.673, -11.927], [-2.398, 9.271, -11.85], [-3.26, 7.011, -11.729], [-10.773, 2.157, -11.695], [-8.268, 1.856, -11.458], [-8.051, 6.207, -10.868], [-6.901, 0.106, -10.732], [-10.516, 6.47, -10.669], [-9.187, 3.854, -10.676], [-6.031, 4.215, -10.646], [-12.025, 3.928, -10.646], [-3.177, 3.049, -10.542], [-6.472, 9.399, -10.315], [-5.48, 1.951, -10.271], [-4.043, 5.422, -10.243], [-10.642, 8.766, -10.133], [-1.102, 1.656, -10.146], [-5.926, 7.01, -10.023], [-12.828, 8.229, -9.926], [-11.541, 0.102, -8.504], [-11.401, 6.619, -8.417], [-9.641, 3.357, -8.357], [-7.628, 0.031, -8.319], [-7.673, 6.642, -8.282], [-1.998, 3.336, -8.338], [-5.837, 3.42, -8.271], [-3.892, 6.598, -8.189], [-3.866, 0.012, -8.153], [-1.916, 7.73, -7.594], [-11.57, 4.425, -7.52], [-9.62, 1.148, -7.529], [-1.906, 1.108, -7.46], [-9.571, 7.791, -7.456], [-7.778, 4.45, -7.445], [-5.798, 7.776, -7.447], [-5.767, 1.172, -7.431], [-3.885, 4.392, -7.402], [-7.693, 4.442, -5.104], [-9.616, 7.773, -5.104], [-9.616, 1.11, -5.104], [-3.846, 4.442, -5.104], [-5.77, 7.773, -5.104], [-5.77, 1.11, -5.104], [-11.539, 4.442, -5.104], [-1.923, 7.773, -5.104], [-1.923, 1.11, -5.104], [-5.77, 5.552, -4.318], [-7.693, 8.883, -4.318], [-7.693, 2.221, -4.318], [-1.923, 5.552, -4.318], [-3.846, 8.883, -4.318], [-3.846, 2.221, -4.318], [-9.616, 5.552, -4.318], [-11.539, 8.883, -4.318], [-11.539, 2.221, -4.318], [-5.77, 5.552, -1.963], [-7.693, 8.883, -1.963], [-7.693, 2.221, -1.963], [-1.923, 5.552, -1.963], [-3.846, 8.883, -1.963], [-3.846, 2.221, -1.963], [-9.616, 5.552, -1.963], [-11.539, 8.883, -1.963], [-11.539, 2.221, -1.963], [-3.846, 6.662, -1.178], [-5.77, 9.993, -1.178], [-5.77, 3.331, -1.178], [-11.539, 6.662, -1.178], [-1.923, 9.993, -1.178], [-1.923, 3.331, -1.178], [-7.693, 6.662, -1.178], [-9.616, 9.993, -1.178], [-9.616, 3.331, -1.178], [-3.846, 6.662, 1.178], [-5.77, 9.993, 1.178], [-5.77, 3.331, 1.178], [-11.539, 6.662, 1.178], [-1.923, 9.993, 1.178], [-1.923, 3.331, 1.178], [-7.693, 6.662, 1.178], [-9.616, 9.993, 1.178], [-9.616, 3.331, 1.178], [-1.923, 7.773, 1.963], [-1.923, 1.11, 1.963], [-3.846, 4.442, 1.963], [-9.616, 7.773, 1.963], [-9.616, 1.11, 1.963], [-11.539, 4.442, 1.963], [-5.77, 7.773, 1.963], [-5.77, 1.11, 1.963], [-7.693, 4.442, 1.963], [-1.923, 7.773, 4.318], [-1.923, 1.11, 4.318], [-3.846, 4.442, 4.318], [-9.616, 7.773, 4.318], [-9.616, 1.11, 4.318], [-11.539, 4.442, 4.318], [-5.77, 7.773, 4.318], [-5.77, 1.11, 4.318], [-7.693, 4.442, 4.318], [-11.539, 8.883, 5.104], [-11.539, 2.221, 5.104], [-1.923, 5.552, 5.104], [-7.693, 8.883, 5.104], [-7.693, 2.221, 5.104], [-9.616, 5.552, 5.104], [-3.846, 8.883, 5.104], [-3.846, 2.221, 5.104], [-5.77, 5.552, 5.104], [-1.98, 5.523, 7.453], [-9.743, 5.587, 7.432], [-3.863, 8.965, 7.49], [-7.699, 8.889, 7.434], [-11.593, 8.92, 7.468], [-5.787, 5.572, 7.444], [-3.934, 2.26, 7.464], [-7.641, 2.261, 7.472], [-11.548, 2.158, 7.555], [-11.65, 6.702, 8.169], [-7.73, 6.658, 8.132], [-7.706, 0.026, 8.177], [-3.858, 6.697, 8.199], [-1.969, 3.282, 8.239], [-3.891, 0.056, 8.31], [-5.797, 3.441, 8.411], [-9.555, 3.315, 8.368], [-1.906, 9.879, 8.59], [-9.06, 5.268, 9.784], [-3.76, 8.63, 10.026], [-10.434, 1.817, 10.024], [-7.992, 9.667, 10.14], [-8.255, 0.897, 10.391], [-11.304, 6.181, 10.413], [-6.016, 4.474, 10.581], [-7.892, 7.335, 10.49], [-4.048, 6.175, 10.505], [-2.289, 2.873, 10.539], [-3.864, 0.711, 10.59], [-12.838, 9.681, 11.011], [-4.78, 2.667, 11.414], [-5.792, 7.226, 11.528], [-7.252, 2.798, 11.571], [-1.66, 0.677, 11.472], [-9.858, 4.197, 11.629], [-1.025, 4.722, 11.765], [-10.208, 9.122, 11.831], [-3.398, 4.484, 11.932], [-11.622, 2.537, 11.885], [-9.67, 6.78, 12.057], [-6.189, 0.676, 12.257], [-3.197, 8.282, 12.268], [-12.219, 7.581, 12.364], [-9.323, 1.585, 12.4], [-7.33, 5.702, 12.466], [-6.052, 9.372, 12.504], [-3.379, 1.659, 13.371], [-8.359, 3.676, 13.508], [-5.764, 2.842, 13.722], [-0.828, 0.565, 13.664], [-4.269, 6.657, 13.734], [-10.852, 4.651, 13.677], [-11.753, 9.658, 13.716], [-1.78, 5.748, 13.738], [-9.208, 8.721, 13.89], [-6.831, 7.66, 13.956], [-7.802, 1.253, 14.551], [-1.368, 3.136, 14.498], [-11.256, 7.164, 14.567], [-10.427, 2.197, 14.604], [-4.78, 9.21, 14.59], [-3.807, 4.221, 14.629], [-8.837, 6.196, 14.676], [-5.334, 0.275, 14.716], [-2.263, 8.166, 14.655], [-6.344, 5.18, 14.672], [-11.105, 0.197, 16.154], [-4.56, 2.212, 16.189], [-9.561, 4.182, 16.127], [-3.034, 6.184, 16.184], [-8.034, 8.21, 16.282], [-10.513, 9.21, 16.123], [-2.066, 1.196, 16.036], [-7.069, 3.185, 16.145], [-12.079, 5.186, 16.087], [-5.517, 7.192, 16.148], [-9.088, 1.698, 16.947], [-2.541, 3.689, 16.922], [-7.545, 5.701, 17.004], [-12.527, 7.693, 16.954], [-5.985, 9.699, 17.0], [-6.599, 0.709, 17.031], [-11.593, 2.698, 16.94], [-5.061, 4.683, 17.01], [-10.049, 6.699, 17.0], [-3.5, 8.689, 16.964], [-11.759, 9.697, 18.576], [-3.318, 1.687, 18.566], [-8.334, 3.691, 18.566], [-1.757, 5.697, 18.54], [-6.78, 7.721, 18.61], [-9.286, 8.714, 18.681], [-0.822, 0.685, 18.537], [-5.846, 2.693, 18.642], [-10.817, 4.713, 18.557], [-4.302, 6.692, 18.567], [-7.871, 1.223, 19.506], [-1.336, 3.209, 19.242], [-6.334, 5.188, 19.47], [-11.307, 7.224, 19.418], [-4.752, 9.2, 19.411], [-5.316, 0.216, 19.45], [-10.36, 2.204, 19.412], [-3.783, 4.176, 19.338], [-8.759, 6.206, 19.373], [-2.265, 8.163, 19.352]]}, "structure_relaxed_in_r2scan": {"lattice_angstrom": [[-1.923, 9.993, 0.0], [-11.539, 0.0, 0.0], [4.615, 2.744, 35.554]], "species": ["W", "W", "W", "Rh", "W", "Rh", "W", "Rh", "Rh", "Rh", "Si", "Rh", "Rh", "Rh", "Rh", "Rh", "Rh", "Rh", "Rh", "Rh", "Si", "Si", "Si", "Si", "Si", "Si", "Rh", "Rh", "Rh", "Si", "Si", "Si", "Rh", "Si", "Si", "Si", "Rh", "Rh", "Rh", "Rh", "Rh", "Rh", "Si", "Si", "Si", "Si", "Si", "Rh", "Rh", "Si", "Si", "Si", "Si", "Si", "Si", "Si", "Si", "Si", "Si", "Si", "Si", "Si", "Si", "Si", "Si", "Si", "Si", "Si", "Si", "Si", "Si", "Si", "Si", "Si", "Si", "Si", "Si", "Si", "Si", "Si", "Si", "Si", "Si", "Si", "Si", "Si", "Si", "Si", "Si", "Si", "Si", "Si", "Si", "Si", "Si", "Si", "Si", "Si", "Si", "Si", "Si", "Si", "Si", "Si", "Si", "Si", "Si", "Si", "Si", "Si", "Si", "Si", "Si", "Si", "Si", "Si", "Si", "Si", "Si", "Si", "Si", "Si", "Si", "Si", "Si", "Si", "Si", "Si", "Si", "Si", "Si", "Si", "Si", "Si", "Si", "Si", "Si", "Si", "Si", "Si", "Si", "Si", "Si", "Si", "Si", "Si", "Si", "Si", "Si", "Si", "Si", "Si", "Si", "Si", "Si", "Si", "Si", "Rh", "Rh", "Si", "Si", "Rh", "Si", "Rh", "Si", "Si", "Si", "Rh", "Rh", "Si", "Rh", "Si", "Si", "Si", "Si", "Si", "Rh", "Rh", "Rh", "Rh", "Si", "Si", "Si", "Si", "Si", "Rh", "Rh", "Rh", "Rh", "Rh", "Rh", "Rh", "Rh", "Rh", "Rh", "Rh", "Rh", "Rh", "W", "Rh", "W", "W", "W", "W", "Rh", "Rh", "Rh", "Rh", "Rh", "Rh", "W", "W", "W", "W", "W", "Rh", "Rh", "Rh", "Rh", "Rh", "Rh", "Rh", "Rh", "Rh", "Rh", "Rh", "Rh", "Rh", "Rh", "Rh", "Rh", "Rh", "Rh", "Rh", "Rh", "W", "W", "W", "W", "W", "Rh", "Rh", "Rh", "Rh", "Rh"], "cartesian_positions_angstrom": [[-6.18, 7.4, -14.774], [-7.724, 3.416, -14.611], [-2.705, 1.554, -14.702], [-10.175, 4.47, -14.61], [-11.104, 9.497, -14.663], [-0.322, 0.489, -14.624], [-1.182, 5.507, -14.514], [-8.586, 8.498, -14.686], [-5.192, 2.375, -14.613], [-3.677, 6.619, -14.598], [-6.729, 9.946, -14.123], [-3.161, 3.958, -13.771], [-9.712, 1.928, -13.827], [-1.536, 8.12, -13.786], [-5.702, 4.944, -13.823], [-10.637, 6.977, -13.726], [-8.113, 6.05, -13.703], [-4.38, 9.092, -13.488], [-7.268, 0.897, -13.6], [-0.701, 2.96, -13.536], [-10.883, 4.789, -12.382], [-5.357, 6.842, -12.42], [-7.462, 4.302, -12.3], [-9.567, 8.55, -12.422], [-4.867, 3.318, -12.31], [-1.947, 1.206, -12.228], [-7.2, 8.317, -12.283], [-4.306, 1.032, -12.129], [-11.728, 9.959, -12.03], [-1.901, 4.699, -11.893], [-12.338, 6.864, -11.968], [-2.475, 9.192, -11.838], [-3.149, 6.855, -11.842], [-10.725, 2.284, -11.693], [-8.236, 2.032, -11.735], [-8.023, 6.324, -10.836], [-6.962, 0.215, -10.758], [-10.475, 6.51, -10.645], [-9.152, 3.968, -10.701], [-5.996, 4.245, -10.462], [-11.83, 3.934, -10.125], [-3.005, 3.077, -10.583], [-6.52, 9.507, -10.339], [-5.491, 2.007, -10.26], [-3.988, 5.459, -10.241], [-10.681, 8.825, -10.179], [-0.951, 1.663, -10.125], [-5.894, 7.07, -10.094], [-12.849, 8.23, -9.943], [-11.543, 0.092, -8.478], [-11.399, 6.648, -8.399], [-9.654, 3.363, -8.408], [-7.649, 0.058, -8.338], [-7.658, 6.657, -8.324], [-2.014, 3.301, -8.342], [-5.828, 3.387, -8.168], [-3.855, 6.577, -8.153], [-3.849, -0.018, -8.155], [-1.881, 7.693, -7.567], [-11.573, 4.435, -7.531], [-9.63, 1.162, -7.537], [-1.898, 1.086, -7.443], [-9.56, 7.812, -7.465], [-7.786, 4.468, -7.471], [-5.779, 7.748, -7.432], [-5.759, 1.141, -7.417], [-3.868, 4.375, -7.383], [-7.693, 4.442, -5.104], [-9.616, 7.773, -5.104], [-9.616, 1.11, -5.104], [-3.846, 4.442, -5.104], [-5.77, 7.773, -5.104], [-5.77, 1.11, -5.104], [-11.539, 4.442, -5.104], [-1.923, 7.773, -5.104], [-1.923, 1.11, -5.104], [-5.77, 5.552, -4.318], [-7.693, 8.883, -4.318], [-7.693, 2.221, -4.318], [-1.923, 5.552, -4.318], [-3.846, 8.883, -4.318], [-3.846, 2.221, -4.318], [-9.616, 5.552, -4.318], [-11.539, 8.883, -4.318], [-11.539, 2.221, -4.318], [-5.77, 5.552, -1.963], [-7.693, 8.883, -1.963], [-7.693, 2.221, -1.963], [-1.923, 5.552, -1.963], [-3.846, 8.883, -1.963], [-3.846, 2.221, -1.963], [-9.616, 5.552, -1.963], [-11.539, 8.883, -1.963], [-11.539, 2.221, -1.963], [-3.846, 6.662, -1.178], [-5.77, 9.993, -1.178], [-5.77, 3.331, -1.178], [-11.539, 6.662, -1.178], [-1.923, 9.993, -1.178], [-1.923, 3.331, -1.178], [-7.693, 6.662, -1.178], [-9.616, 9.993, -1.178], [-9.616, 3.331, -1.178], [-3.846, 6.662, 1.178], [-5.77, 9.993, 1.178], [-5.77, 3.331, 1.178], [-11.539, 6.662, 1.178], [-1.923, 9.993, 1.178], [-1.923, 3.331, 1.178], [-7.693, 6.662, 1.178], [-9.616, 9.993, 1.178], [-9.616, 3.331, 1.178], [-1.923, 7.773, 1.963], [-1.923, 1.11, 1.963], [-3.846, 4.442, 1.963], [-9.616, 7.773, 1.963], [-9.616, 1.11, 1.963], [-11.539, 4.442, 1.963], [-5.77, 7.773, 1.963], [-5.77, 1.11, 1.963], [-7.693, 4.442, 1.963], [-1.923, 7.773, 4.318], [-1.923, 1.11, 4.318], [-3.846, 4.442, 4.318], [-9.616, 7.773, 4.318], [-9.616, 1.11, 4.318], [-11.539, 4.442, 4.318], [-5.77, 7.773, 4.318], [-5.77, 1.11, 4.318], [-7.693, 4.442, 4.318], [-11.539, 8.883, 5.104], [-11.539, 2.221, 5.104], [-1.923, 5.552, 5.104], [-7.693, 8.883, 5.104], [-7.693, 2.221, 5.104], [-9.616, 5.552, 5.104], [-3.846, 8.883, 5.104], [-3.846, 2.221, 5.104], [-5.77, 5.552, 5.104], [-1.959, 5.543, 7.46], [-9.725, 5.62, 7.429], [-3.874, 8.983, 7.477], [-7.684, 8.922, 7.438], [-11.572, 8.933, 7.434], [-5.769, 5.573, 7.452], [-3.918, 2.266, 7.47], [-7.655, 2.26, 7.473], [-11.534, 2.202, 7.551], [-11.623, 6.738, 8.172], [-7.708, 6.681, 8.082], [-7.709, 0.023, 8.185], [-3.842, 6.72, 8.209], [-1.96, 3.311, 8.251], [-3.881, 0.072, 8.347], [-5.802, 3.421, 8.398], [-9.537, 3.268, 8.513], [-1.9, 9.9, 8.488], [-9.102, 5.34, 9.7], [-3.722, 8.622, 10.061], [-10.495, 1.735, 10.141], [-7.929, 9.709, 10.106], [-8.247, 0.957, 10.361], [-11.334, 6.415, 10.467], [-5.912, 4.45, 10.534], [-7.872, 7.36, 10.42], [-3.989, 6.238, 10.531], [-2.237, 2.887, 10.551], [-3.755, 0.776, 10.628], [-12.697, 9.474, 10.772], [-4.728, 2.691, 11.47], [-5.803, 7.231, 11.499], [-7.214, 2.85, 11.552], [-1.438, 0.688, 11.351], [-9.926, 4.319, 11.57], [-1.016, 4.861, 11.75], [-10.268, 9.125, 11.785], [-3.349, 4.527, 11.929], [-11.637, 2.656, 11.952], [-9.569, 6.789, 12.029], [-6.189, 0.679, 12.214], [-3.468, 8.416, 12.382], [-12.445, 7.635, 12.442], [-9.254, 1.642, 12.437], [-7.22, 5.67, 12.484], [-6.067, 9.396, 12.474], [-3.446, 1.738, 13.456], [-8.404, 3.748, 13.439], [-5.849, 2.838, 13.724], [-0.877, 0.644, 13.645], [-4.331, 6.641, 13.768], [-10.89, 4.704, 13.675], [-11.829, 9.7, 13.662], [-1.851, 5.772, 13.771], [-9.275, 8.777, 13.85], [-6.902, 7.685, 13.906], [-7.891, 1.296, 14.561], [-1.401, 3.199, 14.513], [-11.31, 7.211, 14.563], [-10.488, 2.246, 14.592], [-4.84, 9.24, 14.537], [-3.886, 4.226, 14.616], [-8.89, 6.251, 14.672], [-5.4, 0.297, 14.685], [-2.342, 8.194, 14.663], [-6.407, 5.21, 14.688], [-11.166, 0.229, 16.1], [-4.622, 2.23, 16.155], [-9.61, 4.223, 16.098], [-3.105, 6.2, 16.184], [-8.1, 8.242, 16.241], [-10.581, 9.24, 16.095], [-2.129, 1.226, 16.031], [-7.129, 3.217, 16.15], [-12.134, 5.22, 16.092], [-5.592, 7.214, 16.142], [-9.16, 1.738, 16.946], [-2.61, 3.731, 16.931], [-7.615, 5.739, 17.017], [-12.609, 7.721, 16.947], [-6.054, 9.72, 16.985], [-6.65, 0.734, 16.995], [-11.643, 2.725, 16.923], [-5.122, 4.706, 16.998], [-10.111, 6.726, 16.977], [-3.564, 8.706, 16.933], [-11.836, 9.724, 18.527], [-3.381, 1.725, 18.544], [-8.403, 3.73, 18.556], [-1.828, 5.735, 18.567], [-6.844, 7.739, 18.622], [-9.338, 8.721, 18.625], [-0.881, 0.708, 18.492], [-5.892, 2.714, 18.609], [-10.869, 4.748, 18.55], [-4.345, 6.703, 18.578], [-7.915, 1.244, 19.402], [-1.396, 3.244, 19.218], [-6.377, 5.216, 19.441], [-11.332, 7.248, 19.42], [-4.806, 9.196, 19.378], [-5.383, 0.219, 19.404], [-10.418, 2.232, 19.373], [-3.848, 4.211, 19.352], [-8.834, 6.237, 19.395], [-2.329, 8.205, 19.332]]}}, {"contact_face": "(10-10)", "contact_strains_percent": [-0.7, -4.9], "area_angstrom2": 89.7, "formula": "Rh67Si117W16", "electron_barrier_eV": 0.66, "hole_barrier_eV": 0.46, "interface_energy_J_per_m2": -1.38, "depth_of_the_deepest_atom_whose_bonding_differs_from_the_bulks_angstrom": 4.0, "k_mesh": [4, 2, 1], "largest_force_eV_per_angstrom": 0.145, "relaxation_settled": true, "thickest_mixed_layer_angstrom": 5.0, "contact_atoms": 83, "contact_atoms_over_3.6_angstrom_from_the_semiconductors": 28, "structure_from_the_learned_potential": {"lattice_angstrom": [[0.0, 6.662, 0.0], [-13.463, -3.331, 0.0], [0.852, 1.499, 37.428]], "species": ["Rh", "Rh", "W", "Rh", "Rh", "W", "W", "W", "Rh", "Rh", "Rh", "Rh", "Rh", "Rh", "Rh", "Rh", "Si", "Si", "Si", "Si", "Rh", "Rh", "Rh", "Si", "Rh", "Si", "Rh", "Si", "Si", "Rh", "Rh", "Rh", "Rh", "Si", "Si", "Si", "Si", "Rh", "Si", "Si", "Si", "Si", "Si", "Si", "Si", "Si", "Si", "Si", "Si", "Si", "Si", "Si", "Si", "Si", "Si", "Si", "Si", "Si", "Si", "Si", "Si", "Si", "Si", "Si", "Si", "Si", "Si", "Si", "Si", "Si", "Si", "Si", "Si", "Si", "Si", "Si", "Si", "Si", "Si", "Si", "Si", "Si", "Si", "Si", "Si", "Si", "Si", "Si", "Si", "Si", "Si", "Si", "Si", "Si", "Si", "Si", "Si", "Si", "Si", "Si", "Si", "Si", "Si", "Si", "Si", "Si", "Si", "Si", "Si", "Si", "Si", "Si", "Si", "Si", "Si", "Si", "Si", "Si", "Si", "Si", "Si", "Si", "Si", "Si", "Si", "Si", "Si", "Rh", "Si", "Si", "Si", "Si", "Rh", "Si", "Rh", "Rh", "Rh", "Rh", "Rh", "Rh", "Si", "Si", "Si", "Rh", "Si", "Si", "Si", "Rh", "Si", "Si", "Rh", "Si", "Rh", "Rh", "Rh", "Rh", "Rh", "Rh", "Si", "Rh", "Si", "Rh", "W", "W", "W", "W", "Rh", "Rh", "Rh", "Rh", "Rh", "Rh", "W", "W", "W", "W", "Rh", "Rh", "Rh", "Rh", "Rh", "Rh", "Rh", "Rh", "Rh", "Rh", "Rh", "Rh", "Rh", "Rh", "Rh", "Rh", "W", "W", "W", "W", "Rh", "Rh", "Rh", "Rh"], "cartesian_positions_angstrom": [[-8.123, 4.567, -14.921], [-1.397, 3.01, -14.881], [-9.887, -0.002, -14.74], [-11.595, 2.026, -14.722], [-4.879, 0.356, -14.77], [-6.527, 2.458, -14.739], [-13.232, -2.503, -14.691], [-3.152, 5.027, -14.633], [-3.957, 2.696, -13.968], [-10.658, -2.31, -13.865], [-2.3, 0.677, -13.86], [-5.658, 4.689, -13.822], [-9.05, 2.224, -13.727], [-12.425, -0.299, -13.666], [-0.629, 5.262, -13.5], [-7.375, 0.116, -13.408], [-8.524, -1.925, -12.709], [-1.864, 3.113, -12.649], [-5.329, 1.264, -12.561], [-11.905, 2.921, -12.436], [-10.071, -0.128, -12.128], [-0.345, 1.146, -12.002], [-7.003, 2.967, -11.992], [-2.189, -0.546, -11.8], [-3.785, 4.416, -11.708], [-6.094, -1.52, -11.6], [-3.331, 1.658, -11.377], [-8.842, 1.63, -11.258], [-12.315, -0.42, -11.214], [-9.649, 3.77, -10.909], [-1.029, 4.051, -10.72], [-6.702, 0.494, -10.626], [-11.514, 1.669, -10.492], [-5.202, 2.868, -10.417], [-8.618, -0.833, -10.38], [-4.264, -0.274, -10.388], [-13.585, 2.828, -10.315], [-11.97, -2.231, -9.732], [-9.628, 3.348, -8.512], [-1.849, 3.403, -8.496], [-11.594, 0.037, -8.452], [-7.686, 0.003, -8.279], [-5.691, 3.317, -8.173], [-3.842, -0.048, -8.121], [-13.488, -3.286, -8.012], [-9.656, 1.126, -7.554], [-5.76, 1.097, -7.434], [-13.459, 1.082, -7.438], [-7.699, 4.41, -7.502], [-1.956, 1.224, -7.486], [-3.744, 4.392, -7.44], [-11.438, -2.162, -7.427], [-7.693, 4.442, -5.104], [-3.846, 4.442, -5.104], [-5.77, 1.11, -5.104], [0.0, 4.442, -5.104], [-1.923, 1.11, -5.104], [-9.616, 1.11, -5.104], [-11.539, -2.221, -5.104], [-5.77, -1.11, -4.318], [-1.923, 5.552, -4.318], [-3.846, 2.221, -4.318], [-11.539, 2.221, -4.318], [0.0, 2.221, -4.318], [-7.693, 2.221, -4.318], [-9.616, -1.11, -4.318], [-5.77, -1.11, -1.963], [-1.923, 5.552, -1.963], [-3.846, 2.221, -1.963], [-11.539, 2.221, -1.963], [0.0, 2.221, -1.963], [-7.693, 2.221, -1.963], [-9.616, -1.11, -1.963], [-3.846, 0.0, -1.178], [0.0, 6.662, -1.178], [-1.923, 3.331, -1.178], [-9.616, 3.331, -1.178], [-11.539, 0.0, -1.178], [-5.77, 3.331, -1.178], [-7.693, 0.0, -1.178], [-3.846, 0.0, 1.178], [0.0, 6.662, 1.178], [-1.923, 3.331, 1.178], [-9.616, 3.331, 1.178], [-11.539, 0.0, 1.178], [-5.77, 3.331, 1.178], [-7.693, 0.0, 1.178], [-1.923, 1.11, 1.963], [-11.539, -2.221, 1.963], [0.0, 4.442, 1.963], [-7.693, 4.442, 1.963], [-9.616, 1.11, 1.963], [-3.846, 4.442, 1.963], [-5.77, 1.11, 1.963], [-1.923, 1.11, 4.318], [-11.539, -2.221, 4.318], [0.0, 4.442, 4.318], [-7.693, 4.442, 4.318], [-9.616, 1.11, 4.318], [-3.846, 4.442, 4.318], [-5.77, 1.11, 4.318], [0.0, 2.221, 5.104], [-9.616, -1.11, 5.104], [-11.539, 2.221, 5.104], [-5.77, -1.11, 5.104], [-7.693, 2.221, 5.104], [-1.923, 5.552, 5.104], [-3.846, 2.221, 5.104], [-0.056, 2.2, 7.439], [-1.924, 5.529, 7.443], [-5.801, -1.067, 7.452], [-7.74, 2.225, 7.454], [-3.755, 2.257, 7.469], [-11.549, 2.239, 7.476], [-9.605, -1.147, 7.531], [-5.753, 3.326, 8.049], [-11.585, -0.027, 8.14], [-3.842, 0.01, 8.176], [-7.712, 0.045, 8.338], [-0.047, -0.018, 8.32], [-9.633, 3.292, 8.396], [-1.853, 3.376, 8.431], [-5.673, 3.512, 10.33], [-12.216, 0.164, 10.359], [-3.791, -0.234, 10.492], [-0.102, 5.661, 10.554], [-7.594, 0.423, 10.718], [-1.299, 3.546, 10.76], [-0.846, 1.309, 10.877], [-9.664, 3.195, 10.833], [-3.583, 4.135, 11.173], [-10.206, -1.138, 11.516], [-5.936, -1.161, 11.619], [-5.359, 1.297, 11.67], [-7.344, 2.77, 11.71], [-11.588, 2.006, 11.786], [-2.915, 1.332, 12.019], [-9.151, 0.891, 12.407], [-12.539, -0.665, 12.525], [-0.366, 0.137, 12.85], [-7.502, -0.527, 13.312], [-2.728, -0.542, 13.333], [-0.456, 4.486, 13.295], [-2.749, 3.779, 13.369], [-11.534, 3.741, 13.34], [-4.941, 4.601, 13.559], [-8.16, 3.845, 13.714], [-4.925, 0.328, 13.826], [-11.216, 0.951, 13.88], [-6.715, 1.902, 13.908], [-10.054, -1.202, 13.91], [-1.211, 2.063, 13.968], [-9.832, 2.678, 14.817], [-4.912, 2.9, 15.219], [-6.591, 5.026, 15.288], [-1.521, 5.555, 15.268], [-8.204, 0.547, 15.377], [-13.074, 0.019, 15.321], [-3.259, 0.921, 15.533], [-12.35, 2.614, 15.575], [-11.467, -1.86, 15.706], [-2.286, 3.03, 16.127], [-4.011, 5.173, 16.15], [-7.448, 2.791, 16.271], [-10.657, 0.591, 16.384], [-0.567, 1.035, 16.304], [-9.103, -1.823, 16.366], [-5.633, 0.627, 16.388], [-8.967, 1.462, 17.959], [-5.634, 3.96, 17.734], [-12.318, -1.021, 17.815], [-2.291, -0.176, 17.751], [-10.733, 3.418, 17.798], [-7.338, -0.611, 17.842], [-0.507, 4.415, 17.706], [-3.953, 1.903, 17.917], [-13.219, 3.328, 18.651], [-9.857, -0.862, 18.718], [-3.073, 4.19, 18.564], [-6.472, 1.686, 18.695], [-11.531, 1.225, 18.773], [-8.161, 3.761, 18.671], [-1.383, 2.129, 18.609], [-4.776, -0.431, 18.669], [-11.554, -2.07, 20.274], [-8.17, 0.418, 20.274], [-1.447, 5.43, 20.226], [-4.779, 2.959, 20.247], [-9.825, 2.514, 20.31], [-6.462, 4.979, 20.238], [-13.226, -0.008, 20.301], [-3.068, 0.856, 20.249], [-12.348, 2.325, 21.102], [-9.029, -1.875, 21.148], [-2.284, 3.144, 21.104], [-5.605, 0.64, 21.046], [-0.587, 1.027, 21.221], [-10.704, 0.218, 21.182], [-3.948, 5.243, 21.119], [-7.304, 2.698, 21.202]]}, "structure_relaxed_in_r2scan": {"lattice_angstrom": [[0.0, 6.662, 0.0], [-13.463, -3.331, 0.0], [0.756, 1.726, 37.376]], "species": ["Rh", "Rh", "W", "Rh", "Rh", "W", "W", "W", "Rh", "Rh", "Rh", "Rh", "Rh", "Rh", "Rh", "Rh", "Si", "Si", "Si", "Si", "Rh", "Rh", "Rh", "Si", "Rh", "Si", "Rh", "Si", "Si", "Rh", "Rh", "Rh", "Rh", "Si", "Si", "Si", "Si", "Rh", "Si", "Si", "Si", "Si", "Si", "Si", "Si", "Si", "Si", "Si", "Si", "Si", "Si", "Si", "Si", "Si", "Si", "Si", "Si", "Si", "Si", "Si", "Si", "Si", "Si", "Si", "Si", "Si", "Si", "Si", "Si", "Si", "Si", "Si", "Si", "Si", "Si", "Si", "Si", "Si", "Si", "Si", "Si", "Si", "Si", "Si", "Si", "Si", "Si", "Si", "Si", "Si", "Si", "Si", "Si", "Si", "Si", "Si", "Si", "Si", "Si", "Si", "Si", "Si", "Si", "Si", "Si", "Si", "Si", "Si", "Si", "Si", "Si", "Si", "Si", "Si", "Si", "Si", "Si", "Si", "Si", "Si", "Si", "Si", "Si", "Si", "Si", "Si", "Si", "Rh", "Si", "Si", "Si", "Si", "Rh", "Si", "Rh", "Rh", "Rh", "Rh", "Rh", "Rh", "Si", "Si", "Si", "Rh", "Si", "Si", "Si", "Rh", "Si", "Si", "Rh", "Si", "Rh", "Rh", "Rh", "Rh", "Rh", "Rh", "Si", "Rh", "Si", "Rh", "W", "W", "W", "W", "Rh", "Rh", "Rh", "Rh", "Rh", "Rh", "W", "W", "W", "W", "Rh", "Rh", "Rh", "Rh", "Rh", "Rh", "Rh", "Rh", "Rh", "Rh", "Rh", "Rh", "Rh", "Rh", "Rh", "Rh", "W", "W", "W", "W", "Rh", "Rh", "Rh", "Rh"], "cartesian_positions_angstrom": [[-8.068, 4.367, -14.798], [-1.315, 2.865, -14.826], [-9.817, -0.156, -14.654], [-11.531, 1.902, -14.645], [-4.737, 0.259, -14.773], [-6.444, 2.355, -14.726], [-13.178, -2.676, -14.653], [-3.055, 4.897, -14.661], [-3.867, 2.589, -13.947], [-10.597, -2.439, -13.765], [-2.195, 0.511, -13.831], [-5.532, 4.588, -13.863], [-9.0, 2.031, -13.673], [-12.354, -0.438, -13.65], [-0.547, 5.09, -13.322], [-7.218, 0.022, -13.618], [-8.57, -1.773, -12.644], [-1.777, 3.023, -12.596], [-5.31, 1.232, -12.587], [-11.807, 2.747, -12.38], [-10.198, -0.075, -11.974], [-0.261, 1.04, -12.024], [-6.994, 3.021, -12.045], [-2.166, -0.542, -11.698], [-3.76, 4.389, -11.729], [-6.059, -1.467, -11.697], [-3.339, 1.628, -11.405], [-8.826, 1.678, -11.255], [-12.517, -0.246, -11.206], [-9.637, 3.792, -10.847], [-1.181, 4.073, -10.617], [-6.716, 0.52, -10.717], [-11.374, 1.726, -10.286], [-5.194, 2.879, -10.462], [-8.638, -0.79, -10.366], [-4.28, -0.315, -10.386], [-13.484, 2.763, -10.335], [-11.98, -2.075, -9.766], [-9.602, 3.345, -8.469], [-1.886, 3.39, -8.414], [-11.629, 0.028, -8.385], [-7.669, -0.009, -8.28], [-5.703, 3.318, -8.208], [-3.852, -0.07, -8.125], [-13.452, -3.268, -8.03], [-9.644, 1.114, -7.582], [-5.754, 1.099, -7.441], [-13.487, 1.1, -7.431], [-7.691, 4.398, -7.5], [-1.952, 1.195, -7.49], [-3.778, 4.382, -7.423], [-11.431, -2.177, -7.425], [-7.693, 4.442, -5.104], [-3.846, 4.442, -5.104], [-5.77, 1.11, -5.104], [0.0, 4.442, -5.104], [-1.923, 1.11, -5.104], [-9.616, 1.11, -5.104], [-11.539, -2.221, -5.104], [-5.77, -1.11, -4.318], [-1.923, 5.552, -4.318], [-3.846, 2.221, -4.318], [-11.539, 2.221, -4.318], [0.0, 2.221, -4.318], [-7.693, 2.221, -4.318], [-9.616, -1.11, -4.318], [-5.77, -1.11, -1.963], [-1.923, 5.552, -1.963], [-3.846, 2.221, -1.963], [-11.539, 2.221, -1.963], [0.0, 2.221, -1.963], [-7.693, 2.221, -1.963], [-9.616, -1.11, -1.963], [-3.846, 0.0, -1.178], [0.0, 6.662, -1.178], [-1.923, 3.331, -1.178], [-9.616, 3.331, -1.178], [-11.539, 0.0, -1.178], [-5.77, 3.331, -1.178], [-7.693, 0.0, -1.178], [-3.846, 0.0, 1.178], [0.0, 6.662, 1.178], [-1.923, 3.331, 1.178], [-9.616, 3.331, 1.178], [-11.539, 0.0, 1.178], [-5.77, 3.331, 1.178], [-7.693, 0.0, 1.178], [-1.923, 1.11, 1.963], [-11.539, -2.221, 1.963], [0.0, 4.442, 1.963], [-7.693, 4.442, 1.963], [-9.616, 1.11, 1.963], [-3.846, 4.442, 1.963], [-5.77, 1.11, 1.963], [-1.923, 1.11, 4.318], [-11.539, -2.221, 4.318], [0.0, 4.442, 4.318], [-7.693, 4.442, 4.318], [-9.616, 1.11, 4.318], [-3.846, 4.442, 4.318], [-5.77, 1.11, 4.318], [0.0, 2.221, 5.104], [-9.616, -1.11, 5.104], [-11.539, 2.221, 5.104], [-5.77, -1.11, 5.104], [-7.693, 2.221, 5.104], [-1.923, 5.552, 5.104], [-3.846, 2.221, 5.104], [-0.032, 2.245, 7.462], [-1.918, 5.539, 7.444], [-5.784, -1.089, 7.429], [-7.741, 2.218, 7.441], [-3.777, 2.241, 7.499], [-11.572, 2.26, 7.473], [-9.58, -1.169, 7.506], [-5.773, 3.323, 8.104], [-11.523, -0.009, 8.128], [-3.841, -0.029, 8.197], [-7.68, 0.023, 8.269], [-0.066, 0.032, 8.372], [-9.648, 3.253, 8.385], [-1.87, 3.382, 8.402], [-6.0, 3.574, 10.384], [-11.39, 0.085, 10.404], [-3.834, -0.376, 10.514], [-0.294, 5.493, 10.551], [-7.515, 0.348, 10.609], [-1.596, 3.548, 10.732], [-0.763, 1.403, 10.762], [-9.697, 2.816, 10.766], [-3.816, 3.891, 11.282], [-10.299, -1.691, 11.539], [-5.904, -1.142, 11.689], [-5.406, 1.282, 11.75], [-7.458, 2.537, 11.774], [-11.838, 1.87, 11.84], [-2.974, 1.261, 11.901], [-9.454, 0.525, 11.846], [-12.639, -0.846, 12.23], [-0.478, 0.098, 12.716], [-7.759, -0.567, 13.187], [-2.7, -0.631, 13.273], [-0.401, 4.414, 13.234], [-2.711, 3.685, 13.375], [-11.622, 3.64, 13.369], [-4.85, 4.652, 13.619], [-8.258, 3.705, 13.821], [-4.797, 0.354, 13.874], [-11.012, 1.01, 13.867], [-6.629, 1.921, 13.972], [-10.138, -1.27, 13.909], [-1.108, 2.046, 13.914], [-9.975, 2.713, 15.161], [-4.884, 2.98, 15.254], [-6.625, 5.098, 15.211], [-1.451, 5.617, 15.228], [-8.251, 0.58, 15.274], [-13.004, 0.069, 15.248], [-3.204, 1.0, 15.523], [-12.363, 2.498, 16.333], [-11.509, -1.971, 15.761], [-2.264, 3.108, 16.163], [-4.034, 5.282, 16.18], [-7.433, 2.859, 16.25], [-10.621, 0.428, 16.341], [-0.596, 1.111, 16.237], [-9.096, -1.747, 16.386], [-5.67, 0.709, 16.347], [-9.014, 1.578, 17.868], [-5.658, 4.065, 17.724], [-12.361, -0.928, 17.812], [-2.32, -0.09, 17.696], [-10.672, 3.625, 18.008], [-7.355, -0.506, 17.826], [-0.609, 4.475, 17.756], [-3.998, 1.994, 17.903], [-13.237, 3.436, 18.686], [-9.878, -0.714, 18.733], [-3.114, 4.277, 18.587], [-6.518, 1.778, 18.676], [-11.562, 1.355, 18.702], [-8.159, 3.861, 18.705], [-1.432, 2.187, 18.607], [-4.815, -0.325, 18.643], [-11.574, -1.96, 20.3], [-8.198, 0.517, 20.294], [-1.471, 5.535, 20.217], [-4.82, 3.039, 20.21], [-9.848, 2.6, 20.326], [-6.48, 5.103, 20.251], [-13.24, 0.096, 20.262], [-3.114, 0.955, 20.233], [-12.374, 2.412, 21.109], [-9.048, -1.783, 21.182], [-2.279, 3.248, 21.076], [-5.65, 0.739, 21.112], [-0.612, 1.139, 21.151], [-10.731, 0.318, 21.207], [-3.966, 5.327, 21.092], [-7.33, 2.807, 21.207]]}}], "notes_on_the_results": {"notes": ["in all of its cells the two crystals have mixed, so the interface isn't abrupt: the barrier there is that of the mixed layer found, and not of the contact's own crystal and face, and the interface energy includes the heat of that reaction, as far as this thin cell and short search let it go", "the search could add or remove atoms at the chemical potentials given, as if from a reservoir, and the interface energy includes what that gained; had the two crystals been their only source, with pure elements left over, the same cells would give −0.89 J/m², or less if those elements reacted in turn"]}, "run_times": ["structure search with the learned potential PET-MAD, 7 runs (196 to 245 atoms): 754 to 1,666 s each on 16 vCPUs (AMD EPYC, Intel Xeon).", "r²SCAN relaxation in our DFT code, 2 runs (200 to 245 atoms): 871 to 1,018 s each on 16 vCPUs (AMD EPYC, Intel Xeon).", "r²SCAN single point in our DFT code (245 atoms): 445 s on 60 vCPUs (AMD EPYC).", "r²SCAN single point in our DFT code (200 atoms): 157 s on 16 vCPUs (AMD EPYC)."]}